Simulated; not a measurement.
{"formula": "Rb3Ba2PaS6", "space_group": "C2/m", "property": "relaxed structure and formation energy", "method": {"name": "r²SCAN+rVV10", "program": "dft", "known_error": "On compounds of Pa to Cm in our tests, with or without rVV10, it missed over 50 measured formation enthalpies by 0.07 to 0.08 eV per atom and 147 volumes by 2.2% on average. Its competing phases and elements may have used any of our builds. Put on one zero, their energies agreed within 0.13 meV per atom in nine of ten, but about one magnetic run in fifty ended in another state."}, "notes": ["A learned potential took the relaxation's first steps, and DFT finished it. No distortion of lower symmetry was looked for, except any that an order of spins or orbitals brings, so the crystal may be unstable against one.", "The values with spin–orbit coupling rest on a further run, with no atom moved. All the others leave it out. With Pa to Cm we haven't tested the coupling's effect on the formation energy against measurement, and it can differ much between functionals and between programs.", "The hull is built from a list of measured and predicted phases of these elements, in the same method. Most of those were relaxed by a learned potential and then loosely by DFT, which in a few left the potential's cell as it was.", "In our tests the cohesive energies of Th to Cm missed by up to 1 eV per atom.", "A label such as Rb1 counts that element's sites, in the structure's order.", "The formation energy is relative to bcc Rb, bcc Ba, tetragonal Pa and orthorhombic S₈.", "Our list of phases has no other structure of this formula, so none was compared.", "Few compounds of Pa have been made, so a missing competing phase is likelier than usual.", "Protactinium has no stable isotope, so this crystal is radioactive.", "The gap in r²SCAN+rVV10 is typically 20 to 30% too narrow, by our tests.", "With spin–orbit coupling a gap in r²SCAN+rVV10 is usually too narrow, so it needn't be nearer the real one than the gap without."], "structure": {"cell": {"a": 7.67, "b": 13.24, "c": 7.943, "beta": 108.9}, "sites": [["Rb", "2a", 0, 0, 0], ["Rb", "4g", 0, 0.3277, 0], ["Ba", "4h", 0, 0.166, 0.5], ["Pa", "2d", 0, 0.5, 0.5], ["S", "4i", 0.2816, 0, 0.7033], ["S", "8j", 0.2123, 0.3554, 0.703]], "relaxed_in": "r²SCAN+rVV10", "before_relaxation": {"source": "a calculated one from the Alexandria database", "space_group": "C2/m", "cell": {"a": 7.747, "b": 13.403, "c": 8.082, "beta": 108.86}, "sites": [["Rb", "2a", 0, 0, 0], ["Rb", "4g", 0, 0.3321, 0], ["Ba", "4h", 0, 0.1666, 0.5], ["Pa", "2d", 0, 0.5, 0.5], ["S", "4i", 0.281, 0, 0.6987], ["S", "8j", 0.2106, 0.3565, 0.7008]]}}, "values": {"formation_energy_eV_per_atom": -1.991, "energy_above_hull_meV_per_atom": 0, "cohesive_energy_eV_per_atom": 4.68, "band_gap_eV": 2.31, "gap_is_direct": true, "least_direct_gap_eV": 2.31, "density_g_per_cm3": 4.15, "volume_Å3_per_atom": 31.8, "magnetic_order": "none", "formation_energy_with_spin_orbit_eV_per_atom": -1.997, "band_gap_with_spin_orbit_eV": 2.19, "least_direct_gap_with_spin_orbit_eV": 2.19, "dimensions_of_bonding": 3, "is_polar": false, "nearest_neighbours_Å": {"Pa–S": 2.68, "Ba–S": 3.14, "Rb–S": 3.28}, "neighbours": {"Rb1": "6 S (4 at 3.28 and 2 at 3.68 Å) [RbS₆ octahedron, uneven bonds, angles 72 to 108°]", "Rb2": "6 S (2 at 3.29, 2 at 3.32 and 2 at 3.60 Å) [RbS₆ octahedron, angles 71 to 102°]", "Ba": "6 S at 3.14 Å [BaS₆ octahedron, angles 74 to 99°]", "Pa": "6 S (2 at 2.68 and 4 at 2.69 Å) [PaS₆ octahedron]", "S1": "1 Pa at 2.68 Å, 2 Ba at 3.14 Å and 3 Rb (2 at 3.32 and 1 at 3.68 Å)", "S2": "1 Pa at 2.69 Å, 2 Ba at 3.14 Å and 3 Rb (1 at 3.28, 1 at 3.29 and 1 at 3.60 Å)"}, "lowest_mixture_of_other_formulas": [{"formula": "Rb3PaS4", "space_group": "P2/c", "share_of_atoms": 0.667, "formation_energy_eV_per_atom": -1.719, "structure_is_by_analogy": true}, {"formula": "BaS", "space_group": "Fm-3m", "share_of_atoms": 0.333, "formation_energy_eV_per_atom": -2.448, "structure_is_from": "the Materials Project"}], "energy_above_that_mixture_meV_per_atom": -28}, "notes_on_the_results": {"notes": ["Through its 6 S, Ba shares edges with 3 Ba and 3 Pa. Through its 6 S, Pa shares edges with 6 Ba. That count leaves out Rb.", "No moments survive from a start with parallel spins.", "The band gap is direct, at the zone-boundary point k = (0, 1, 0.5). The valence bands are as high at the zone-boundary point k = (0.5, 0.5, −0.5), to within 0.01 eV. Here k is in the reciprocal axes of the conventional cell."]}, "run_times": {"relaxation_and_ground_state": ["The learned potential PET-MAD, first guess at the structure, which DFT may not use (12 atoms): 14 s on 4 vCPUs (AMD EPYC).", "r²SCAN+rVV10 single point, 2 runs (12 atoms, 3×3×3 k-mesh): 13 s and 23 s (spin-polarised) on 4 vCPUs (Intel Xeon).", "r²SCAN+rVV10 single point (12 atoms, 96 k-points): 9 s on 16 vCPUs (Intel Xeon).", "r²SCAN+rVV10 relaxation (12 atoms, 3×3×3 k-mesh, 5 steps): 15 s on 16 vCPUs (Intel Xeon).", "r²SCAN+rVV10 single point with band energies, 2 runs (12 atoms, 3×3×3 k-mesh): 10 s (bands at 41 k-points) and 14 s (bands at 73 k-points) on 16 vCPUs (Intel Xeon).", "r²SCAN+rVV10+SOC single point with band energies, 2 runs (12 atoms, 3×3×3 k-mesh): 14 s (bands at 11 k-points) and 28 s (with a search for the band edges over many further k-points) on 16 vCPUs (Intel Xeon).", "Together these used 27 vCPU-minutes."]}}